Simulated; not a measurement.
{"capacitor": "A film of wurtzite GaN (0001), 8 cation planes thick, at the polar bulk's lattice, between NiAl(110) electrodes", "model": "It's a periodic stack at 0 K, which starts as one domain with abrupt, coherent interfaces, though the search may move their outermost anions. One slab of the electrode joins the film's top to the next image's bottom, which shorts the capacitor. The cell's area is 43.8 Å², each plane has 5 of the film's cations, and the electrodes are strained onto it. Unless a change is named, the film starts stoichiometric, in whole bilayers. Polarisation is counted from the flat, layered form's, so it points to the metal-polar face.", "method": "Plane-wave PAW DFT in VASP 6.6.1 at 520 eV, with 4 irreducible k-points, Gaussian smearing of 0.15 eV and no spin. For each face the learned potential PET-MAD proposed structures, from a basin-hopping search of the registry and the outermost atoms' places, at one orientation of the electrode. Where it found several low ones, they were ranked by three DFT steps each, in a film of 6 cation planes whose middle was held as in the bulk. The whole stack's atoms and its third cell vector were then relaxed in r²SCAN+rVV10, with PET-MAD proposing the steps. Every other method is a single point on that structure. A barrier is the distance from the Fermi level to the film's band edge, extrapolated to its outermost cations along the straight line of the electrostatic potential at its middle's atoms, whose slope is the field. In a polar (001) fluorite that line is fitted with a tail from each face, which falls to 31% a plane, so its field is the one that the middle would have without the faces' distortions. r²SCAN+rVV10's edges are those of a crystal that repeats the film's middle, on a Γ-centred mesh and without spin–orbit coupling. Each other method's edges are those, moved by its difference from r²SCAN+rVV10 in the bulk. r²SCAN+rVV10, PBEsol, LDA and RPBE, whose gaps are too small, are each self-consistent in the whole stack. The values with HSE06's edges keep r²SCAN+rVV10's potential and Fermi level in the stack. The polarisation is the Berry phase of the crystal that repeats the middle, and the displacement field adds the electrons' response to the film's field, by PBEsol's optical permittivity. A layer's offset is null where it lacks a fifth or more of the bulk's anions. A contact is a pair within 1.2 times the sum of its covalent radii, and isn't a bond where anions lie between two metals.", "known_errors": "These ideal interfaces miss our marks against measured ones, which are rough, oxidised and full of defects. Our 52 barriers with HSE06's edges are a mean of 0.6 eV (28%) off, counting three that we couldn't calculate as wholly wrong, and their changes between electrodes 0.47 eV (94%), with 71% of signs right. In GaN the Fermi level always came out too near the valence band, by up to 1.2 eV. In our own tests, HSE06 in the whole stack differed from its edges alone by a mean of 0.15 eV, and by up to 0.7 (25%). An electrode twice as thick moved two stacks' barriers by up to 0.07 eV (3%), and Quantum ESPRESSO matched VASP's PBEsol barriers to a mean of 0.01 eV (under 1%). The barriers' changes on switching also miss our mark. Eight are a mean of 0.7 eV (130%) from measured ones, which is worse than guessing no change. SrRuO₃'s screening length on BaTiO₃ is 2.1 and 3.4 times two measured ones. An electrode twice as thick moved two stacks' changes by 0.05 eV (14 and 10%). Faces of nearly the same energy can have very different barriers, and the search can miss a lower one. Between HfO₂, Hf₀.₅Zr₀.₅O₂ and ZrO₂ on one electrode, beyond the usual shift between those films, 30% of the barriers differed by over 0.25 eV (14% of their mean), and the worst by 2.5 eV, which can reverse the change on switching. So such a difference may come from the face that was found, and not from the film or electrode.", "numerical_checks": "The relaxation took 9 DFT points, and left a largest force of 0.021 eV/Å. A single point with spin ended with no moment over 0.05 µB. A finer k-mesh moves PBEsol's barriers by up to 0.047 eV (2.5% of its gap), and the voltage across the film from 0.760 to 0.724 V (by 5%).", "doubts": ["Some of these results are doubtful; see the notes after them."], "the_film's_bulk": {"lattice": "stress-free", "atoms_in_its_cell": 4, "that_cell's_r²SCAN+rVV10_edges_A": [3.181, 3.181, 5.181], "angles_deg": [90.0, 90.0, 120.0], "gaps_eV": {"r²SCAN+rVV10": 2.32, "PBEsol": 1.91, "LDA": 1.96, "RPBE": 2.01, "TASK": 3.0, "HSE06": 3.25}, "the_polar_phase's_r²SCAN+rVV10_polarisation_across_the_film_uC_per_cm2": 133.9, "its_PBEsol_optical_permittivity": 5.9}, "the_electrodes": {"crystal": "CsCl-type NiAl", "face": "NiAl(110)", "r²SCAN+rVV10_bulk_a_b_c_A": [2.857, 2.857, 2.857], "principal_strains_to_fit_the_film_percent": [-1.6, -3.6], "atomic_planes": 5, "atoms_in_its_first_plane": {"Al": 4, "Ni": 4}}, "on_switching": {"about": "The downward state is the upward one inverted. Each polarity has its own lowest interfaces, so these include any change in their bonding or registry, which a real electrode may not follow. The effective screening length is ε₀ times the barrier's change over the displacement field's, and is negative where that bonding outweighs the imperfect screening.", "either_electrode": {"electron_barrier_with_the_polarisation_pointing_away_less_towards_it_eV": {"r²SCAN+rVV10": -0.85, "PBEsol": -0.76, "LDA": -0.76, "RPBE": -0.78, "the_methods_agree_in_sign": "yes", "PBEsol_on_a_finer_k-mesh": -0.72}, "r²SCAN+rVV10_effective_screening_length_A": -0.027}}, "polarised_upwards": {"outcome": "It stays polar, with 101% of the bulk's polarisation across its middle.", "between_the_outermost_cation_planes_A": 18.18, "barriers_at_the_bottom_and_top_eV": {"HSE06's edges on r²SCAN+rVV10's line-up": {"for_electrons": [0.67, 1.52], "for_holes": [2.58, 1.73]}, "r²SCAN+rVV10": {"for_electrons": [0.29, 1.15], "for_holes": [2.02, 1.16]}, "PBEsol": {"for_electrons": [0.11, 0.87], "for_holes": [1.79, 1.03]}, "LDA": {"for_electrons": [0.16, 0.92], "for_holes": [1.8, 1.04]}, "RPBE": {"for_electrons": [0.16, 0.94], "for_holes": [1.85, 1.07]}, "PBEsol_on_a_finer_k-mesh": {"for_electrons": [0.16, 0.88], "for_holes": [1.75, 1.02]}}, "upward_field_in_the_film_MV_per_cm": {"r²SCAN+rVV10": 4.7, "PBEsol": 4.2, "LDA": 4.2, "RPBE": 4.3}, "r²SCAN+rVV10_in_the_middle": {"upward_polarisation_of_its_structure_at_no_field_uC_per_cm2": 135.9, "upward_displacement_field_uC_per_cm2": 138.4, "strain_across_the_film_percent": -0.1}, "r²SCAN+rVV10_cation_planes_from_the_bottom": {"height_A": [0.0, 2.59, 5.18, 7.77, 10.36, 12.95, 15.54, 18.18], "cations'_offset_above_their_layer's_anions_A": [0.67, 0.65, 0.65, 0.65, 0.65, 0.65, 0.65, 0.7], "that_offset_in_the_bulk_A": [0.64, 0.64, 0.64, 0.64, 0.64, 0.64, 0.64, 0.64], "states_at_the_Fermi_level_per_eV_and_cation": [0.014, 0.0015, 0.00029, 8.7e-05, 0.00021, 0.001, 0.011, 0.065], "cations'_mean_Bader_charge_e": [1.59, 1.62, 1.62, 1.62, 1.62, 1.62, 1.61, 1.23]}, "r²SCAN+rVV10_interfaces": {"bottom": {"outermost_cations_to_the_electrode's_first_plane_A": 2.64, "that_plane's_buckling_A": 0.39, "outermost_non-metals'_heights_beyond_those_cations_A": {"N": [0.61, 0.61, 0.67, 0.72, 0.73]}, "contacts_from_the_film_to_the_electrode": [{"pair": "N–Al", "per_nm2": 9.1, "shortest_and_mean_A": [1.93, 1.98]}, {"pair": "N–Ni", "per_nm2": 2.3, "shortest_and_mean_A": [2.14, 2.14]}, {"pair": "Ga–Ni", "per_nm2": 6.8, "shortest_and_mean_A": [2.8, 2.84]}, {"pair": "Ga–Al", "per_nm2": 4.6, "shortest_and_mean_A": [2.9, 2.91]}], "Bader_charge_of_the_electrode's_nearer_half_e_per_nm2": 6.25, "outermost_non-metals'_mean_Bader_charges_e": {"N": -1.7}, "search": "PET-MAD relaxed 192 structures, and DFT tried 2. In J/m² over the chosen one they had 0.00, 0.00 in r²SCAN+rVV10, roughly, and 0.00, 0.02 on PET-MAD."}, "top": {"outermost_cations_to_the_electrode's_first_plane_A": 2.37, "that_plane's_buckling_A": 0.24, "outermost_non-metals'_heights_beyond_those_cations_A": {"N": [-0.75, -0.7, -0.69, -0.68, -0.67]}, "contacts_from_the_film_to_the_electrode": [{"pair": "Ga–Ni", "per_nm2": 11.4, "shortest_and_mean_A": [2.42, 2.57]}, {"pair": "Ga–Al", "per_nm2": 9.1, "shortest_and_mean_A": [2.81, 2.83]}], "Bader_charge_of_the_electrode's_nearer_half_e_per_nm2": -0.98, "outermost_non-metals'_mean_Bader_charges_e": {"N": -1.58}, "search": "Of 192 structures relaxed on PET-MAD, no other was distinct and low enough to try in DFT."}}, "r²SCAN+rVV10_structure": {"formula": "N40Ga40Al20Ni20", "cell_A": [[0.0, 5.51, 0.0], [-7.953, 2.755, 0.0], [1.456, -1.703, 31.384]], "only_these_atoms_are_printed": "those from 0.7 Å inside the outermost cations' planes to 3.7 Å outside", "atoms_x_y_z_A": "Ni -4.79 2.54 -2.86; Ni -0.80 2.69 -2.82; Ni -0.83 5.46 -2.81; Ni -4.79 5.62 -2.67; Al -6.67 4.00 -2.50; Al -2.89 4.00 -2.50; Al -2.69 1.27 -2.48; Al -6.89 6.78 -2.47; N -1.69 0.93 -0.73; N -7.86 6.44 -0.72; N -4.77 6.40 -0.67; N -6.41 3.71 -0.61; N -3.14 3.71 -0.61; Ga -4.78 2.76 -0.07; Ga -1.54 2.77 -0.05; Ga -0.06 5.53 -0.04; Ga -6.33 5.51 0.08; Ga -3.22 5.51 0.08; N -6.36 5.51 17.49; N -4.81 2.77 17.50; N -1.60 2.77 17.51; Ga -1.65 0.92 18.13; Ga -4.74 6.43 18.14; Ga -6.43 3.68 18.19; Ga -7.93 6.43 18.21; Ga -3.21 3.68 18.22; Ni -3.33 6.47 20.40; Al -1.34 2.34 20.54; Al -5.31 2.33 20.55; Ni -7.27 3.72 20.55; Al -5.31 5.09 20.57; Al -1.34 5.08 20.58; Ni -7.33 6.47 20.60; Ni -3.32 3.71 20.64"}}, "notes_on_the_results": {"doubts": ["In this stack, in r²SCAN+rVV10 a band edge at a face is within 0.3 eV of the Fermi level or past it, so carriers may spill into the film and screen it more than they would with the true gap."]}, "run_times": ["r²SCAN+rVV10 relaxation of the film's bulk crystal in VASP (4 atoms): 376 s on 32 vCPUs (AMD EPYC).", "r²SCAN+rVV10, PBEsol, LDA, RPBE, TASK band edges of the film's bulk crystal in VASP (4 atoms): 32 s on 32 vCPUs (AMD EPYC).", "HSE06 band edges of the film's bulk crystal in VASP (4 atoms): 191 s on 32 vCPUs (AMD EPYC).", "r²SCAN+rVV10 Berry phases and PBEsol optical permittivity of the film's bulk crystal in VASP (4 atoms): 230 s on 32 vCPUs (AMD EPYC).", "r²SCAN+rVV10 relaxation of an electrode's bulk crystal in VASP (2 atoms): 205 s on 16 vCPUs (AMD EPYC).", "search for an interface's structure with the learned potential PET-MAD, 2 runs (80 atoms): 319 to 328 s each on 32 vCPUs (AMD EPYC).", "first relaxation of a capacitor with the learned potential PET-MAD, 3 runs (100 to 120 atoms): 14 to 15 s each on 8 vCPUs (AMD EPYC).", "r²SCAN+rVV10 relaxation of a capacitor in VASP, with steps from PET-MAD, 3 runs (100 to 120 atoms): 2,115 to 3,938 s each on 32 vCPUs (AMD EPYC, Intel Xeon).", "r²SCAN+rVV10 single point of a capacitor in VASP, with Bader charges by critic2 (120 atoms): 1,431 s on 32 vCPUs (Intel Xeon).", "PBEsol, LDA, RPBE single points of a capacitor in VASP (120 atoms): 894 s on 32 vCPUs (AMD EPYC).", "PBEsol single point of a capacitor in VASP (120 atoms): 1,024 s on 32 vCPUs (AMD EPYC).", "r²SCAN+rVV10 single point of a capacitor with spin in VASP (120 atoms): 1,547 s on 32 vCPUs (AMD EPYC).", "single points of a capacitor in VASP, with no result: 1,764 s on 32 vCPUs (AMD EPYC).", "r²SCAN+rVV10 band edges and Berry phase of a crystal that repeats the film's middle in VASP (4 atoms): 37 s on 32 vCPUs (AMD EPYC)."]}